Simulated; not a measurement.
{"formula": "Ca4Au5Si2", "space_group": "P2/m", "property": "Bader charges", "method": {"name": "r²SCAN, with Bader's analysis of the density", "program": "our DFT code", "known_error": "In our tests on over 100 crystals, our DFT code's and VASP's mean charges of an element differed by 0.01 e in the median, and by about 0.3 e at most, in perchlorates, where our DFT code's match a calculation with all the electrons."}, "notes": ["Sites are numbered by element in the order of the structure's list, and are given only where an element's atoms differ by 0.05 e or more.", "A Bader charge is not an oxidation state: in a salt it's usually smaller, and in an alloy it also counts how the atoms share the space.", "Our own script averages the atoms' charges, and gives any maximum of the density on a bond between two like atoms of a non-metal or metalloid to those atoms.", "Electrons between the atoms, as in an electride, count as an atom's unless the density has a maximum there.", "The values leave out spin–orbit coupling."], "values": {"mean_charges_e": {"Ca": 1.43, "Au": -0.99, "Si": -0.38}, "charges_of_unlike_sites_e": {"Au1": -0.74, "Au2": -1.06, "Au3": -1.06}, "mean_basin_volumes_Å3": {"Ca": 13.7, "Au": 29.4, "Si": 21.8}}, "structure": {"cell": {"a": 7.071, "b": 4.156, "c": 8.354, "beta": 88.91}, "sites": [["Ca", "2m", 0.2413, 0, 0.3955], ["Ca", "2m", 0.2807, 0, 0.8728], ["Au", "1b", 0, 0.5, 0], ["Au", "2n", 0.0804, 0.5, 0.6563], ["Au", "2n", 0.3564, 0.5, 0.1399], ["Si", "2n", 0.4323, 0.5, 0.6262]], "relaxed_in": "r²SCAN", "starting_structure": "a calculated one from the Alexandria database"}, "ground_state": {"method": "r²SCAN", "program": "our DFT code", "energy_above_hull_meV_per_atom": 85, "magnetic_order": "none"}, "run_times": {"this_property": ["Our DFT code, r²SCAN single point with Bader charges (11 atoms, 360 k-points): 15 s on 16 vCPUs (AMD EPYC)."]}}